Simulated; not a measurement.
{"formula": "TiTa2Si2", "space_group": "P4/mbm", "property": "Bader charges", "method": {"name": "r²SCAN, with Bader's analysis of the density", "program": "our DFT code", "known_error": "In our tests on over 100 crystals, our DFT code's and VASP's mean charges of an element differed by 0.01 e in the median, and by about 0.3 e at most, in perchlorates, where our DFT code's match a calculation with all the electrons."}, "notes": ["A Bader charge is not an oxidation state: in a salt it's usually smaller, and in an alloy it also counts how the atoms share the space.", "Our own script averages the atoms' charges, and gives any maximum of the density on a bond between two like atoms of a non-metal or metalloid to those atoms.", "Electrons between the atoms, as in an electride, count as an atom's unless the density has a maximum there.", "The values leave out spin–orbit coupling."], "structure": {"cell": {"a": 6.625, "c": 3.496}, "sites": [["Ti", "2a", 0, 0, 0], ["Ta", "4h", 0.1721, 0.6721, 0.5], ["Si", "4g", 0.3725, 0.8725, 0]], "relaxed_in": "r²SCAN", "starting_structure": "a calculated one from the Open Quantum Materials Database"}, "values": {"mean_charges_e": {"Ti": 1.23, "Ta": 0.72, "Si": -1.33}, "mean_basin_volumes_Å3": {"Ti": 10.6, "Ta": 16.0, "Si": 17.0}}, "ground_state": {"method": "r²SCAN", "program": "our DFT code", "energy_above_hull_meV_per_atom": 5, "magnetic_order": "none"}, "run_times": {"this_property": ["Our DFT code, r²SCAN single point with Bader charges (10 atoms, 576 k-points): 39 s on 4 vCPUs (AMD EPYC)."]}}